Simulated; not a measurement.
{"reaction": "AlCl2(OMe) → AlCl(OMe) + Cl", "what": "Loss of Cl from dichloro(methoxo)aluminium as a radical, in the gas", "ligands": {"OMe": "methoxo"}, "about": "Each species is calculated as one uncharged molecule in vacuum, in its lowest form found, whatever its form in a real solid, liquid or vapour. Molecules are chosen to fill series, and some have never been made.", "series": ["Loss of Cl from MCl2(OMe) as a radical, in the gas", "Loss of X from Al(OMe)X2 as a radical, in the gas", "Loss of Cl from AlCl2Z as a radical, in the gas"], "method": {"program": "The DFT code, in Gaussian basis sets, with all electrons and scalar relativity (X2C).", "structures": "Shapes, conformers and spins were searched with the learned potential OrbMol-v2. The lowest few of each spin were then relaxed in PBE0-D3(BJ), which also gave the harmonic vibrations. That used x2c-TZVPPall on C and H, and the energies' basis on other atoms.", "energies": "Single points on those structures, each with a search for lower electronic states, in x2c-TZVPPall (quadruple zeta from K on) with added diffuse functions, and with no counterpoise correction. Open shells are unrestricted, and so is a singlet where that lowers it. Each species has the spin that is lowest in ωB97M-V, which is the main method. ωB97M(2) is a double hybrid.", "CCSD(T)": "On restricted Hartree–Fock orbitals, in x2c-TZVPPall, plus MP2's change on going to x2c-QZVPPall with added diffuse functions. Hf to Hg instead have cc-pwCVTZ-PP and cc-pwCVQZ-PP, with core potentials. The valence is correlated, with any shells just under it, and the rest is frozen. It isn't extrapolated to a complete basis.", "thermal_terms": "An ideal gas at 1 bar, of rigid rotors with PBE0-D3(BJ)'s unscaled harmonic vibrations. The entropy of modes under about 100 cm⁻¹ is damped by Grimme's formula. Only one conformer counts, so entropies and free energies of floppy molecules are rough. All the methods share these terms, and the spin–orbit shift.", "charges_and_bond_orders": "Intrinsic charges and spin populations come from the DFT code's own form of intrinsic atomic orbitals, and bond orders are Wiberg–Mayer indices in similar orbitals.", "spin_orbit_coupling": "Only degenerate radicals' first-order lowering is counted, from their PBE0 orbitals, or for a free atom from the DFT code's built-in PBE atom."}, "check_against_measurements": "This reaction counts as unchecked, as the check had too few cases like it. On 36 measured main-group bond enthalpies (nearly all to H, halogens or alkyls, and none of them to Ga or In), ωB97M-V is off by a mean of 10 kJ/mol (3.1%), and passes the marks that were set beforehand.", "check_of_the_search": "Of 139 random reactions that were searched again, with 2.5 times the effort and other random starts, 0 of 263 species and 2 of 32 saddles came out over 4 kJ/mol lower. The largest fall in a barrier was 41 kJ/mol (13%). The reaction enthalpies moved by a mean of 0.1 kJ/mol (0.04%). That leaves out 1 whose repeat hadn't ended.", "products_less_reactants": {"enthalpy_at_298_K_kJ_per_mol": {"ωB97M-V": 497.4, "PBE0-D3(BJ)": 475.6, "r²SCAN-D4": 480.4, "ωB97M(2)": 485.1, "CCSD(T)": 485.9}, "agreement": "The 5 values agree on its sign. They span 22 kJ/mol, or 4% of ωB97M-V's.", "its_parts_kJ_per_mol": {"ωB97M-V electronic energy": 504.4, "spin–orbit shift": -3.7, "PBE0-D3(BJ) zero-point energy": -6.0, "heating to 298 K": 2.6}, "PBE0-D3(BJ)_entropy_at_298_K_J_per_mol_K": 135, "ωB97M-V_Gibbs_energy_at_1_bar_kJ_per_mol": {"298 K": 457, "500 K": 430, "700 K": 402}, "D3(BJ)_dispersion's_part_of_PBE0's_value_kJ_per_mol": 3.9}, "the_broken_bond_in_PBE0-D3(BJ)": {"ligand": "Cl", "distances_Å": {"Al–Cl": 2.079}, "bond_order": 0.94, "relaxed_force_constant_N_per_m": 270, "ligand's_intrinsic_charge_e": -0.37, "ligand's_Bader_charge_e": -0.81, "electronic_energy_to_part_the_unrelaxed_fragments_kJ_per_mol": 485, "their_relaxation_afterwards_kJ_per_mol": {"the rest": -3, "the ligand": 0}}, "ceilings_on_the_rate": {"method": "A rough ceiling, as no path was searched: the equilibrium constant, times the rate at which the two products would rejoin if every collision of hard spheres 5 Å across did so, and at most kT/h. A barrier to rejoining, a change of spin or the need to line up makes the real rate lower, perhaps by powers of ten. It's the forward rate alone, in the high-pressure limit, so a small molecule at a reactor's pressure can be far slower, and a surface far faster. The rates aren't checked against measurements, and an error of 10 kJ/mol changes one 8-fold at 300 °C. The methods share their entropies, whose error can be tenfold too, and isn't in the spread.", "200 °C": {"log10_of_the_rate_per_s": {"ωB97M-V": -38.0, "PBE0-D3(BJ)": -35.6, "r²SCAN-D4": -36.1, "ωB97M(2)": -36.6, "CCSD(T)": -36.7}, "spread_across_methods_in_powers_of_ten": 2.4, "in_ωB97M-V": {"set_by": "the products' parting", "ΔH_kJ_per_mol": 498, "log10_of_the_prefactor_of_exp(−ΔH/RT)_per_s": 17.0}}, "300 °C": {"log10_of_the_rate_per_s": {"ωB97M-V": -28.4, "PBE0-D3(BJ)": -26.4, "r²SCAN-D4": -26.9, "ωB97M(2)": -27.3, "CCSD(T)": -27.4}, "spread_across_methods_in_powers_of_ten": 2.0, "in_ωB97M-V": {"set_by": "the products' parting", "ΔH_kJ_per_mol": 498, "log10_of_the_prefactor_of_exp(−ΔH/RT)_per_s": 16.9}}, "400 °C": {"log10_of_the_rate_per_s": {"ωB97M-V": -21.7, "PBE0-D3(BJ)": -20.0, "r²SCAN-D4": -20.4, "ωB97M(2)": -20.7, "CCSD(T)": -20.8}, "spread_across_methods_in_powers_of_ten": 1.7, "in_ωB97M-V": {"set_by": "the products' parting", "ΔH_kJ_per_mol": 498, "log10_of_the_prefactor_of_exp(−ΔH/RT)_per_s": 16.9}}}, "species": [{"species": "AlCl2(OMe)", "name": "dichloro(methoxo)aluminium", "formula": "CH3AlCl2O", "spin": "singlet", "starts_relaxed": {"by the learned potential": 24, "by DFT, until clearly higher": 3}, "in_PBE0-D3(BJ)": {"bonds_to_the_centre": [{"ligand": "Cl", "count": 2, "distances_Å": {"Al–Cl": 2.079}, "bond_order": 0.94, "relaxed_force_constant_N_per_m": 270, "ligand's_intrinsic_charge_e": -0.37}, {"ligand": "OMe", "count": 1, "distances_Å": {"Al–O": 1.665}, "bond_order": 0.8, "relaxed_force_constant_N_per_m": 434, "ligand's_intrinsic_charge_e": -0.48}], "angles_degrees": {"Cl–Al–Cl": [120], "Cl–Al–O": [119, 121]}, "centre's_charge_e": {"intrinsic": 1.2, "Bader": 2.45}, "dipole_moment_D": 1.7, "highest_filled_level_eV": -8.69, "orbital_gap_eV": 7.54, "zero_point_energy_kJ_per_mol": 119.7, "entropy_at_298_K_J_per_mol_K": 363, "strongest_harmonic_infrared_bands_[cm⁻¹,km/mol]": [[620, 204], [775, 82], [1177, 111], [1229, 237], [3022, 69]], "atoms_Å": "Al 0.000 0.000 0.000; Cl -0.703 1.712 -0.949; Cl 1.311 0.158 1.594; C -1.327 -1.986 -1.521; O -0.479 -1.511 -0.508; H -2.131 -2.578 -1.078; H -0.762 -2.629 -2.200; H -1.774 -1.175 -2.104"}}, {"species": "AlCl(OMe)", "name": "chloro(methoxo)aluminium", "formula": "CH3AlClO", "spin": "doublet", "⟨S²⟩_in_ωB97M-V": 0.751, "starts_relaxed": {"by the learned potential": 32, "by DFT, until clearly higher": 4}, "in_PBE0-D3(BJ)": {"bonds_to_the_centre": [{"ligand": "Cl", "count": 1, "distances_Å": {"Al–Cl": 2.116}, "bond_order": 0.97, "relaxed_force_constant_N_per_m": 225, "ligand's_intrinsic_charge_e": -0.38}, {"ligand": "OMe", "count": 1, "distances_Å": {"Al–O": 1.678}, "bond_order": 0.85, "relaxed_force_constant_N_per_m": 388, "ligand's_intrinsic_charge_e": -0.48}], "angles_degrees": {"Cl–Al–O": [119]}, "centre's_charge_e": {"intrinsic": 0.87, "Bader": 1.68}, "centre's_intrinsic_spin_population": 0.87, "dipole_moment_D": 1.04, "highest_filled_level_eV": -6.47, "orbital_gap_eV": 3.54, "zero_point_energy_kJ_per_mol": 113.7, "entropy_at_298_K_J_per_mol_K": 333, "strongest_harmonic_infrared_bands_[cm⁻¹,km/mol]": [[485, 78], [726, 86], [1170, 136], [1210, 167], [3020, 69]], "atoms_Å": "Al 0.000 0.000 0.000; Cl 0.335 -1.925 0.813; C -1.306 1.240 2.224; O -0.767 1.166 0.931; H -1.199 0.298 2.771; H -0.802 2.028 2.789; H -2.369 1.488 2.168"}}, {"species": "Cl", "name": "chlorine atom", "formula": "Cl", "smiles": "[Cl]", "spin": "doublet", "⟨S²⟩_in_ωB97M-V": 0.752}], "run_times": ["search over shapes, conformers and spins, with the learned potential OrbMol-v2, 2 runs (7 to 8 atoms): 26 to 46 s each on 4 vCPUs (AMD EPYC).", "PBE0-D3(BJ) relaxations and vibrations, in the DFT code, 3 runs (1 to 8 atoms): 5 to 185 s each on 4 vCPUs (AMD EPYC, Intel Xeon).", "single points in four functionals, with PBE0's charges and bond orders, in the DFT code, 3 runs (1 to 8 atoms): 7 to 50 s each on 4 vCPUs (AMD EPYC, Intel Xeon).", "CCSD(T) in a triple-zeta basis, and MP2 in a quadruple-zeta one, in the DFT code, 2 runs (7 to 8 atoms): 33 to 36 s each on 8 vCPUs (AMD EPYC).", "CCSD(T) in a triple-zeta basis, and MP2 in a quadruple-zeta one, in the DFT code (1 atoms): 4 s on 4 vCPUs (AMD EPYC).", "PBE0-D3(BJ) single points of the two unrelaxed fragments, in the DFT code (7 atoms): 6 s on 4 vCPUs (AMD EPYC)."]}